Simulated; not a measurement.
{"fragment": "SiH3SiH2SiH2", "formula": "Si3H7", "covered_by": "PF3*, 2 in the cell, or 1.7 a nm²", "face": "NiSi₂(111)", "about": "Part of a network of reactions for the thermal atomic layer deposition of NiSi2 on itself. The slab was cut from the crystal at rev-vdW-DF2's lattice (a = 5.437 Å), and is 10.9 Å thick, with its lowest 50% of atoms held and Si outermost. In rev-vdW-DF2 it had the lowest surface energy of 18 endings of 9 low-index faces that aren't polar, each in its smallest cell, at chemical potentials midway between those of the film's equilibria with its two neighbouring solids. In rev-vdW-DF2's tests of this slab with Cl, CO and an adatom, a finer k-mesh than the energies' moved an energy of adsorption by up to 0.02 eV (2.5%), a wider cell (where the site was the same) by 0.009 eV (1.1%), and more held layers by 0.01 eV (1.2%), where the percentages are of those energies' mean size.", "method": "Plane-wave PAW DFT in our DFT code. rev-vdW-DF2 made the structures and vibrations, from starts that learned potentials proposed, and r²SCAN+rVV10, optB88-vdW and RPBE are single points on those structures. optB88-vdW is close kin to rev-vdW-DF2, so their agreement shows little. RPBE has no dispersion, so it binds large fragments too weakly, to the slab and to each other. A star marks what is adsorbed. Energies are electronic, with no zero-point energy unless they say so. PET-MAD ran with D3 dispersion. The slab is Ni36Si72, with its lowest 54 atoms held, in a cell of 1.15 nm² by 30 Å, with a dipole correction. Its k-mesh is 2×2 shifted for structures and 3×3 shifted for energies, which are extrapolated from a Gaussian smearing of 0.2 eV. Each energy had a search for lower electronic states. rev-vdW-DF2's also tested for a magnet, and the other methods have spin only where it found one. In a bond or a structure the slab's atoms are marked (s) and the layer's (l), and z is from the slab's highest atom under the layer alone. Atoms count as bonded within 1.22 times the sum of their covalent radii plus 0.1 Å, and hollows of different stacking aren't told apart. Wavenumbers are with the slab held still, so by the reduced mass the stretch of a bond to one of its atoms is too low, by up to about half where that atom is much the lighter. The layer is held still too, so the stretch of a heavy atom's bond to one of its light atoms can be several times too low. The layer's copies are spectators, and whatever the equation names is added to them. Every structure has that same count, which stay whole on the slab but are arranged anew, and its energy is taken against the layer alone, as its own search arranged it, which needn't be the lowest way. What is added can squeeze the spectators into the rest of a small cell, which can cost more than on a wide face at this coverage. Only a metal atom that is added, bare or in a complex, may bond to spectators, and not if one of its ligands is their like. Any other bond to one counts as another species, and so as another step. Whether such a layer would form, or last at a process's temperature, isn't tested here.", "the_layer_alone_in_rev-vdW-DF2": {"copies_by_their_bonds": {"P to 1 Si": 2}}, "known_errors": ["Against 9 binding energies of H, O and small molecules on Ru, Rh and Ir, derived from measurements, the mean absolute error was 0.33 eV (29% of the mean size) in rev-vdW-DF2, 0.49 (43%) in r²SCAN+rVV10, 0.33 (29%) in optB88-vdW and 0.29 (25%) in RPBE. In rev-vdW-DF2, all of them were too strong. RPBE's error is mostly that of NH₃ and two alkanes, which it binds too weakly or not at all. In rev-vdW-DF2, 7 differences between them of over 0.2 eV (0.61 on average) were 25% off, and 100% had the right sign. So rev-vdW-DF2 missed our pass mark (0.2 eV and 25%, with differences under 50% off and 85% right in sign). Trends between faces are barely tested. No measured case had a halogen, a precursor or a large ligand, or was on Mo or a compound.", "That check is of clean faces. Among spectators only two values were checked, water's binding among O on Ru and CO's barrier to burning among O on Rh (with 0.44 of a layer, against the measured 0.5), and the mean absolute error was 0.18 eV (20% of the mean size) in rev-vdW-DF2, 0.33 (37%) in r²SCAN+rVV10, 0.18 (21%) in optB88-vdW and 0.27 (30%) in RPBE. These are too few for a pass.", "A lower arrangement may exist. A fragment that is no step's reactant has seldom had such a start.", "Of 161 random states and tops on covered faces, a search twice as long from another seed found one lower by over 0.1 eV for 29 (18%), by 1.12 eV at most, and only a higher one for 25. It found one for 1 of the 2 that had none.", "In 14 random cases with no spin in the narrower cells, VASP's r²SCAN+rVV10 gave the saddles' heights over their two ends within 0.008 eV of this program's on average (1.0% of their mean size), and 0.04 eV at worst."], "search": "The learned potential PET-MAD relaxed 65 starts, and then 32 changes to the lowest. Some were set aside, as a spectator rose out of contact with the slab (1 start). Another learned potential relaxed the lowest again. DFT relaxed 5 of the proposed structures.", "reaction": "3 SiH4(g) → SiH3SiH2SiH2* + 2.5 H2(g)", "its_energy_eV": {"covered": {"rev-vdW-DF2": -0.86, "r²SCAN+rVV10": -0.87, "optB88-vdW": -0.93, "RPBE": -0.14, "range": "0.79 eV, 113% of their mean size (0.07 eV without RPBE)", "signs": "agree"}}, "in_rev-vdW-DF2": {"bonded": "Si to 1 Si", "bonds_to_the_slab_Å": {"Si1–Si(s)": [2.35]}, "own_bonds_Å": {"Si1–H2": 1.5, "Si1–H3": 1.5, "Si1–Si4": 2.35, "Si4–H5": 1.5, "Si4–H6": 1.5, "Si4–Si7": 2.35, "Si7–H8": 1.5, "Si7–H9": 1.49, "Si7–H10": 1.49}, "bader_charge_e": 0.03, "bader_charges_e": {"Si1": 1.32, "Si4": 1.27, "Si7": 1.93}, "work_function_eV": {"the_layer_alone": 4.33, "with_it": 4.43}, "wavenumbers_cm-1": "28 38 45 57 78 93 111 278 311 369 384 440 477 483 605 608 677 711 845 868 876 916 917 2088 2090 2103 2127 2140 2152 2156", "to_the_nearest_spectators_Å": ["H5–F(l) 3.12", "Si4–F(l) 4.04"], "structure_Å": "Si1 0.00 0.00 2.31; H2 1.23 -0.75 2.73; H3 0.15 1.43 2.74; Si4 -1.90 -0.93 3.33; H5 -2.96 0.12 3.50; H6 -2.46 -2.01 2.46; Si7 -1.34 -1.89 5.39; H8 -2.53 -2.49 6.06; H9 -0.34 -2.98 5.16; H10 -0.74 -0.88 6.30; Si(s) -0.11 -0.07 -0.03; F(l) -4.72 2.66 3.09; F(l) -5.78 -2.00 2.98"}, "notes": ["So that value says nothing of the layer's effect, and isn't given."], "doubts": ["Some of these results are doubtful; see the notes after them."], "notes_on_the_results": {"doubts": ["In rev-vdW-DF2 4 of 5 starts of SiH3SiH2SiH2* didn't stay as they were. The lowest of those bonded to a spectator, or changed or pushed off one, 0.30 eV below the given state, which may be short-lived."]}, "run_times": ["a search for a fragment's layers with the learned potential PET-MAD (144 atoms): 3,262 s on 16 vCPUs (AMD EPYC).", "anneals by molecular dynamics, and relaxations with a learned potential, and not DFT (116 atoms): 118 s on one shared H100.", "relaxations with a learned potential, and not DFT, 2 runs (116 to 126 atoms): 2 s each on one shared H100.", "rev-vdW-DF2 relaxation of a slab in our DFT code, 9 runs (116 to 126 atoms): 98 to 669 s each on 16 vCPUs (AMD EPYC, Intel Xeon).", "rev-vdW-DF2 single point on a slab in our DFT code, with a search for lower electronic states, 4 runs (116 to 126 atoms): 29 to 715 s each on 16 vCPUs (AMD EPYC, Intel Xeon).", "a search for a fragment's poses with the learned potential PET-MAD (118 atoms): 439 s on 16 vCPUs (AMD EPYC).", "a search for a fragment's poses among spectators with the learned potential PET-MAD (126 atoms): 491 s on 16 vCPUs (AMD EPYC).", "r²SCAN+rVV10 single point on a slab in our DFT code, with a search for lower electronic states, 2 runs (116 to 126 atoms): 179 to 213 s each on 16 vCPUs (AMD EPYC).", "optB88-vdW single point on a slab in our DFT code, with a search for lower electronic states, 2 runs (116 to 126 atoms): 71 to 109 s each on 16 vCPUs (AMD EPYC, Intel Xeon).", "RPBE single point on a slab in our DFT code, with a search for lower electronic states, 2 runs (116 to 126 atoms): 111 to 116 s each on 16 vCPUs (Intel Xeon).", "rev-vdW-DF2 force constants of an adsorbate by finite differences in our DFT code, 2 runs (126 atoms): 542 to 1,120 s each on 16 vCPUs (AMD EPYC, Intel Xeon)."]}